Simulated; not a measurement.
{"formula": "Ba2Ag4AuGa3", "space_group": "P-4m2", "property": "Bader charges", "method": {"name": "r²SCAN, with Bader's analysis of the density", "program": "our DFT code", "known_error": "In our tests on over 100 crystals, our DFT code's and VASP's mean charges of an element differed by 0.01 e in the median, and by about 0.3 e at most, in perchlorates, where our DFT code's match a calculation with all the electrons."}, "notes": ["Sites are numbered by element in the order of the structure's list, and are given only where an element's atoms differ by 0.05 e or more.", "A Bader charge is not an oxidation state: in a salt it's usually smaller, and in an alloy it also counts how the atoms share the space.", "Our own script averages the atoms' charges, and gives any maximum of the density on a bond between two like atoms of a non-metal or metalloid to those atoms.", "Electrons between the atoms, as in an electride, count as an atom's unless the density has a maximum there.", "The values leave out spin–orbit coupling."], "structure": {"cell": {"a": 4.752, "c": 10.532}, "sites": [["Ba", "2g", 0, 0.5, 0.2573], ["Ag", "1a", 0, 0, 0], ["Ag", "1b", 0.5, 0.5, 0], ["Ag", "2g", 0, 0.5, 0.6362], ["Au", "1c", 0.5, 0.5, 0.5], ["Ga", "1d", 0, 0, 0.5], ["Ga", "2g", 0, 0.5, 0.8882]], "relaxed_in": "r²SCAN", "starting_structure": "a calculated one from the Alexandria database"}, "values": {"mean_charges_e": {"Ba": 1.31, "Ag": -0.46, "Au": -0.68, "Ga": -0.03}, "charges_of_unlike_sites_e": {"Ag1": -0.5, "Ag2": -0.51, "Ag3": -0.42}, "mean_basin_volumes_Å3": {"Ba": 26.7, "Ag": 23.9, "Au": 26.1, "Ga": 20.9}}, "ground_state": {"method": "r²SCAN", "program": "our DFT code", "energy_above_hull_meV_per_atom": 84, "magnetic_order": "none"}, "run_times": {"this_property": ["Our DFT code, r²SCAN single point with Bader charges (10 atoms, 384 k-points): 39 s on 4 vCPUs (AMD EPYC)."]}}